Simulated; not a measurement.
{"formula": "BaCuAmSe3", "space_group": "Cmcm", "property": "Bader charges", "method": {"name": "r²SCAN+rVV10, with Bader's analysis of the density", "program": "our DFT code", "known_error": "In our tests on over 100 crystals, our DFT code's and VASP's mean charges of an element differed by 0.01 e in the median, and by about 0.3 e at most, in perchlorates, where our DFT code's match a calculation with all the electrons."}, "notes": ["Sites are numbered by element in the order of the structure's list, and are given only where an element's atoms differ by 0.05 e or more.", "A Bader charge is not an oxidation state: in a salt it's usually smaller, and in an alloy it also counts how the atoms share the space.", "Our own script averages the atoms' charges, and gives any maximum of the density on a bond between two like atoms of a non-metal or metalloid to those atoms.", "Electrons between the atoms, as in an electride, count as an atom's unless the density has a maximum there.", "The values leave out spin–orbit coupling.", "The remaining notes are on the crystal's structure and ground state.", "Nearly all the compounds of Am from which the hull is built are copies of like elements' compounds, so a missing competing phase is likelier than usual.", "A partly filled 5f shell has several states in r²SCAN, and a calculation can end in one that is up to 0.1 eV per atom above the lowest, with another gap and another ranking of the magnetic orders. In our tests against measurement, r²SCAN bound trivalent americium too weakly, by about 0.8 eV for each Am atom, and tetravalent by 0.4. So it can make americium divalent where it really isn't.", "The ground state's moments on americium are the spins alone, without the orbital moments that spin–orbit coupling brings. In trivalent americium, the usual kind, the orbital moment cancels the spin, so americium may really have no moment.", "r²SCAN puts the filled 5f levels of americium too high and the empty ones too low, which can close a gap, and then makes its magnetic order unreliable.", "r²SCAN+rVV10 can give a metal moments that are too large, or that the real one lacks, and can choose the wrong order."], "caution": "The crystal's structure or ground state is in some doubt; see the notes after the results.", "structure": {"cell": {"a": 4.204, "b": 13.818, "c": 10.841}, "sites": [["Ba", "4c", 0, 0.2551, 0.25], ["Cu", "4c", 0, 0.5346, 0.25], ["Am", "4a", 0, 0, 0], ["Se", "4c", 0, 0.9358, 0.25], ["Se", "8f", 0, 0.3619, 0.5669]], "relaxed_in": "r²SCAN+rVV10", "starting_structure": "a guess, made by putting other elements into another crystal's structure, with its cell estimated from like compounds, by learned potentials and a fit to DFT's volumes"}, "values": {"mean_charges_e": {"Ba": 1.45, "Cu": 0.32, "Am": 1.59, "Se": -1.12}, "charges_of_unlike_sites_e": {"Se1": -1.09, "Se2": -1.14}, "mean_basin_volumes_Å3": {"Ba": 26.8, "Cu": 14.6, "Am": 20.6, "Se": 31.8}}, "ground_state": {"method": "r²SCAN+rVV10", "program": "our DFT code", "energy_above_hull_meV_per_atom": 0, "magnetic_order": "ferromagnetic", "kind_of_order_is_decided_in_this_method": false}, "notes_on_the_results": {"notes": ["The remaining notes are on the crystal's structure and ground state.", "The magnetic order is undecided, since the lowest states are too close to rank with confidence.", "Spin–orbit coupling takes the ground state's density of states at the Fermi level from 0.46 to 0.66 per eV per atom. So large a change may come from a sharp peak, and is then unreliable."]}, "run_times": {"this_property": ["Our DFT code, r²SCAN+rVV10 single point with Bader charges (12 atoms, 288 k-points, spin-polarised): 2.0 min on 16 vCPUs (Intel Xeon)."]}}